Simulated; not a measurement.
{"series": "Defects on P's site in InP, at a charge of −1, as scatterers of heat", "what_changes": "the guest", "about": "These values are gathered from the members' own records, and the series may have further members that aren't given here. A pair of members is compared in the methods that have both. The methods disagree on it if two put it in opposite orders, each by more than any stated margin, and it's otherwise too close to tell if one is within that margin. Signs are counted likewise. A percentage is null where the mean size is within the margin. Agreement between methods doesn't show that they're right.", "quantities": [{"quantity": "the thermal resistivity that 1e20 defects per cm³ add at 300 K, in m K/kW", "methods_and_checks": ["Each value is from VASP's force constants in that method, our T-matrix for one defect, and phono3py's Boltzmann equation, with our own sum over the three lowest branches. HSE06 and PBEsol take part of their force constants from r²SCAN, so the three aren't independent. Scattering by free carriers is left out, and for dopants that give them the measured added resistivity is typically four times r²SCAN's. For other impurities r²SCAN's is typically off by a factor of 1.6, either way. Both missed our pass mark of 1.5. Defects nearly always lower the conductivity, so the tally of signs says little here."], "members": [{"member": "C", "r²SCAN": 8.79, "HSE06": 7.83, "PBEsol": 9.82}, {"member": "O", "r²SCAN": 18.7, "HSE06": 17.5, "PBEsol": 16.9}, {"member": "Si", "r²SCAN": 4.61, "HSE06": 4.03, "PBEsol": 6.05}, {"member": "Ge", "r²SCAN": 11.6, "HSE06": 10.1, "PBEsol": 13.8}, {"member": "Sn", "r²SCAN": 23.1, "HSE06": 21.0, "PBEsol": 26.5}], "agreement": {"all methods": {"on_each_member's_sign": {"agree": 5, "disagree": 0}, "on_each_pair's_order": {"agree": 10, "disagree": 0}}, "HSE06 against r²SCAN": {"on_each_member's_sign": {"agree": 5, "disagree": 0}, "on_each_pair's_order": {"agree": 10, "disagree": 0}, "mean_difference": -1.27, "mean_absolute_difference_as_percent_of_the_mean_size": 9.5, "mean_absolute_difference_in_changes_between_members_as_percent_of_their_mean_size": 7.6}, "PBEsol against r²SCAN": {"on_each_member's_sign": {"agree": 5, "disagree": 0}, "on_each_pair's_order": {"agree": 10, "disagree": 0}, "mean_difference": 1.25, "mean_absolute_difference_as_percent_of_the_mean_size": 14.8, "mean_absolute_difference_in_changes_between_members_as_percent_of_their_mean_size": 24.7}}}, {"quantity": "the fall in the conductivity, as a mean over directions, at 300 K with 1e20 defects per cm³, in per cent", "methods_and_checks": ["Each value is from VASP's force constants in that method, our T-matrix for one defect, and phono3py's Boltzmann equation, with our own sum over the three lowest branches. HSE06 and PBEsol take part of their force constants from r²SCAN, so the three aren't independent. Scattering by free carriers is left out, and for dopants that give them the measured added resistivity is typically four times r²SCAN's. For other impurities r²SCAN's is typically off by a factor of 1.6, either way. Both missed our pass mark of 1.5. Defects nearly always lower the conductivity, so the tally of signs says little here."], "members": [{"member": "C", "r²SCAN": 35.8, "HSE06": 35.5, "PBEsol": 34.0}, {"member": "O", "r²SCAN": 54.3, "HSE06": 55.2, "PBEsol": 47.0}, {"member": "Si", "r²SCAN": 22.6, "HSE06": 22.1, "PBEsol": 24.1}, {"member": "Ge", "r²SCAN": 42.4, "HSE06": 41.5, "PBEsol": 42.0}, {"member": "Sn", "r²SCAN": 59.5, "HSE06": 59.5, "PBEsol": 58.2}], "agreement": {"margin": 1.0, "all methods": {"on_each_member's_sign": {"agree": 5, "disagree": 0}, "on_each_pair's_order": {"agree": 10, "disagree": 0}}, "HSE06 against r²SCAN": {"on_each_member's_sign": {"agree": 5, "disagree": 0}, "on_each_pair's_order": {"agree": 10, "disagree": 0}, "mean_difference": -0.16, "mean_absolute_difference_as_percent_of_the_mean_size": 1.2, "mean_absolute_difference_in_changes_between_members_as_percent_of_their_mean_size": 4.4}, "PBEsol against r²SCAN": {"on_each_member's_sign": {"agree": 5, "disagree": 0}, "on_each_pair's_order": {"agree": 10, "disagree": 0}, "mean_difference": -1.86, "mean_absolute_difference_as_percent_of_the_mean_size": 5.7, "mean_absolute_difference_in_changes_between_members_as_percent_of_their_mean_size": 20.6}}}, {"quantity": "the guest's mean stiffness against being moved alone, as a change in per cent from that of the atom that it replaces", "methods_and_checks": ["Each value is from VASP's force constants in that method, our T-matrix for one defect, and phono3py's Boltzmann equation, with our own sum over the three lowest branches. HSE06 and PBEsol take part of their force constants from r²SCAN, so the three aren't independent. Scattering by free carriers is left out, and for dopants that give them the measured added resistivity is typically four times r²SCAN's. For other impurities r²SCAN's is typically off by a factor of 1.6, either way. Both missed our pass mark of 1.5."], "members": [{"member": "C", "r²SCAN": 20.0, "HSE06": 21.0, "PBEsol": 22.0}, {"member": "O", "r²SCAN": -55.0, "HSE06": -60.0, "PBEsol": -49.0}, {"member": "Si", "r²SCAN": 11.0, "HSE06": 10.0, "PBEsol": 9.0}, {"member": "Ge", "r²SCAN": 6.0, "HSE06": 6.0, "PBEsol": 5.0}, {"member": "Sn", "r²SCAN": 7.0, "HSE06": 6.0, "PBEsol": 5.0}], "agreement": {"margin": 2.0, "all methods": {"on_each_member's_sign": {"agree": 5, "disagree": 0}, "on_each_pair's_order": {"agree": 9, "disagree": 0, "too_close_to_tell": 1}}, "HSE06 against r²SCAN": {"on_each_member's_sign": {"agree": 5, "disagree": 0}, "on_each_pair's_order": {"agree": 9, "disagree": 0, "too_close_to_tell": 1}, "mean_difference": -1.2, "mean_absolute_difference_as_percent_of_the_mean_size": 8.1, "mean_absolute_difference_in_changes_between_members_as_percent_of_their_mean_size": 8.4}, "PBEsol against r²SCAN": {"on_each_member's_sign": {"agree": 5, "disagree": 0}, "on_each_pair's_order": {"agree": 9, "disagree": 0, "too_close_to_tell": 1}, "mean_difference": 0.6, "mean_absolute_difference_as_percent_of_the_mean_size": 13.1, "mean_absolute_difference_in_changes_between_members_as_percent_of_their_mean_size": 12.9}}}]}